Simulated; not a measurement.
{"formula": "Y2InSn", "space_group": "Amm2", "property": "optical response and colour of a metal", "method": {"name": "r²SCAN", "program": "dft", "known_error": "In our tests on 21 metals, its reflectance near 633 nm missed the measured one by 4 percentage points in the median, but by 19 to 28 in copper, TiN and AuAl₂, and in an earlier test by 38 in VN."}, "notes": ["The spectrum is that of independent particles, without local fields or spin–orbit coupling. The free electrons' damping isn't calculated, but taken as 0.1 eV. The transitions between bands are smeared by 0.1 eV, and their lifetimes, which would smooth peaks and dips, are left out.", "A reflectance is a flat surface's at normal incidence, and the colour is that of its mirror reflection in daylight. They and ε are means over polarisations. The film is free-standing and has that mean ε, and the sunlight is AM1.5G. The sphere is far smaller than the wavelength, and a value for a range is a mean over photon energy.", "The lowest plasmon is taken as the first energy at which ε₁ rises through zero with an ε₂ under 2, or under 5 if that zero is sharp. The strongest peak of energy loss can lie far higher. Over 8 eV ε₁ often grazes zero, so the plasmon can be many eV wide, and another zero could have counted. Its energy hasn't been tested against measurement."], "structure": {"cell": {"a": 4.293, "b": 4.557, "c": 11.404}, "sites": [["Y", "2a", 0, 0, 0], ["Y", "2b", 0.5, 0, 0.2727], ["In", "2a", 0, 0, 0.7253], ["Sn", "2b", 0.5, 0, 0.5499]], "relaxed_in": "r²SCAN", "starting_structure": "a calculated one from the Open Quantum Materials Database"}, "values": {"unscreened_plasma_energy_of_free_electrons_eV": 3.37, "least_unscreened_plasma_energy_over_polarisations_eV": 2.15, "polarisation_of_plasmon_and_onset": "along a", "lowest_plasmon_eV": 12.86, "interband_onset_eV": null, "reflectance_percent": {"450 nm": 40, "550 nm": 42, "633 nm": 43, "650 nm": 42}, "permittivity_at_633_nm": {"ε1": 6.7, "ε2": 14}, "interband_ε2": {"0.5 eV": 29, "0.75 eV": 25, "1 eV": 15, "1.25 eV": 11, "1.5 eV": 14, "2 eV": 14, "3 eV": 12, "5 eV": 12}, "colour_CIELAB": {"L*": 71, "a*": 0, "b*": 2, "C*": 2}, "sunlight_absorbed_by_an_opaque_piece_percent": 54, "daylight_through_a_10_nm_film_percent": 33, "width_of_hyperbolic_range_eV": 0.0, "absorption_of_a_small_sphere_in_water_um2_per_um3": {"400 to 700 nm": 15, "700 to 1350 nm": 7.9}, "mean_interband_ε2_from_800_to_2500_nm": 18}, "ground_state": {"method": "r²SCAN", "program": "dft", "energy_above_hull_meV_per_atom": 18, "magnetic_order": "none"}, "notes_on_the_results": {"notes": ["The free electrons' plasma energy is 3.37 eV (4.6 along a, 2.1 along b and 2.9 along c). The plasmon is given for light polarised along a, where the crystal conducts best. That polarisation's ε₁ first rises through zero at 1.12 eV, but with an ε₂ of 10 that is too damped to count as a plasmon. The lowest zero that is sharp, or has little loss, is the plasmon at 12.86 eV.", "Up to 8 eV, the mean ε₂ of the transitions between bands has a local peak of 15 at 2.0 eV. For light polarised along a, the ε₂ of the transitions between bands is already over 1 at 0.3 eV, the lowest energy that is looked at, so no onset is given. A clear window, in which it stays under 1 just above the plasmon, is looked for only where the plasmon lies under 5 eV.", "At 633 nm, depending on the polarisation, it reflects 41% along a, 38% along b and 48% along c, a contrast of 9 points by the unrounded values.", "Between 0.5 and 5 eV, a small sphere of it in water absorbs with its most prominent peak at 1.15 eV, where its cross-section for each volume is 9.4 μm² per μm³ and ε is −1.7 + 12i for the polarisation that absorbs most. By 5 eV that cross-section has risen further, to 46. The sphere's plasmon needs ε₁ near −3.5 and a small ε₂.", "From 4.19 eV to 4.88 eV, ε₁ is negative for one polarisation and positive for another, and that is the widest of several such stretches. But to count as hyperbolic it has to be larger in size than ε₂ in both, and no such range is 0.05 eV wide. Within that stretch it comes nearest at 4.52 eV, where ε is −2.0 + 11i along a, 3.1 + 10i along b and 2.6 + 11i along c."]}, "run_times": {"this_property": ["r²SCAN single point with independent-particle optics (4 atoms, 576 k-points, 288-point k-mesh for the optics, 68 bands, k·p interpolation between the k-points): 47 s on 4 vCPUs (AMD EPYC)."]}}